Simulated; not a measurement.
{"formula": "KTlUI6", "space_group": "P-31c", "property": "orbital make-up of the electronic states", "method": {"name": "r²SCAN+U (U = 1 eV on uranium), with Löwdin's projections of the states", "program": "dft", "known_error": "We haven't tested it with a U on an f shell, and without a U another choice of orbitals often changes a share by 10 to 60% of itself, and typically moves a centre by 0.1 eV, or by 0.3 for an early metal's d and 0.7 for a metal's p."}, "notes": ["The DFT code projects the states on free atoms' orbitals, made orthogonal by Löwdin's method, and our own script averages over energy, so counts and shares are approximate.", "A shell's centre is the mean energy of the middle 80% of its filled states, over all its element's atoms, and its marks are the means around their 10% and 90% points. Its count includes its share of the bonds, so a formally empty shell has one too.", "Energies are from the valence-band top, and states are counted down to −12 eV, or −17 for K 3p, Tl 6s, Tl 6p, U 6d and I 5p. A shell may have gaps between its marks, so its centre is a mean and needn't be a level. Weight in a distant band can pull a mark far out, and the centre too.", "The U lowers the filled states of the shell that it acts on and raises the empty ones, so these figures depend on its size.", "In reality the 5f states of U are much changed by spin–orbit coupling and by correlation, which are left out, so their figures are only a rough guide.", "The shares of the highest filled and the lowest empty state are means over any states that are degenerate with them. Those within 0.3 eV can differ, since a flatter band nearby can outweigh that state.", "The rest of the states lies in shells that aren't named, such as most elements' outer s, or in no orbital, as between the atoms. Most metals' empty p shells aren't projected on, so their neighbours' counts and shares take in part of that weight.", "The d shell of U is wide enough to take in part of the neighbours' states, so its weight in the filled states can be too high.", "These states are calculated without spin–orbit coupling, which would split I 5p and Tl 6p.", "The remaining notes are on the crystal's structure and ground state.", "The ground state's moments on uranium are the spins alone, without the orbital moments that spin–orbit coupling brings. The real moments on uranium, and their order, may be quite different, or they may vanish.", "In our tests on UO₂, CeO₂ and CeF₃, the gap in r²SCAN+U was about 1 to 3 eV too narrow (against the measured gaps in Chen and Kaltsoyannis, J. Phys. Chem. C 126, 11426, 2022; Lukens et al., Chemical Science, 2023; and Itoh et al., Journal of Luminescence, 2009).", "r²SCAN+U can choose the wrong magnetic order, or give one to a crystal that really has none."], "caution": "The crystal's structure or ground state is in some doubt; see the notes after the results.", "values": {"filled_shells": {"K 3p": {"electrons_per_atom": 6.0, "centre_eV": -13.22, "lower_mark_eV": -13.2, "upper_mark_eV": -13.2}, "Tl 6s": {"electrons_per_atom": 2.0, "centre_eV": -3.72, "lower_mark_eV": -4.5, "upper_mark_eV": -0.3}, "Tl 6p": {"electrons_per_atom": 0.9, "centre_eV": null, "lower_mark_eV": null, "upper_mark_eV": -0.9}, "U 6d": {"electrons_per_atom": 2.4, "centre_eV": null, "lower_mark_eV": null, "upper_mark_eV": -1.3}, "U 5f": {"electrons_per_atom": 2.8, "centre_eV": -0.89, "lower_mark_eV": -1.5, "upper_mark_eV": -0.2}, "I 5p": {"electrons_per_atom": 5.3, "centre_eV": -1.34, "lower_mark_eV": -2.4, "upper_mark_eV": -0.5}}, "shares_within_0.3_eV_of_the_valence_band_top_percent": {"I 5p": 66, "U 5f": 23, "Tl 6s": 9, "U 6d": 1, "the rest": 1}, "shares_within_0.3_eV_of_the_conduction_band_bottom_percent": {"U 5f": 91, "I 5p": 8, "the rest": 1}, "shares_of_the_highest_filled_state_percent": {"I 5p": 67, "U 5f": 22, "Tl 6s": 8, "U 6d": 1, "the rest": 1}, "shares_of_the_lowest_empty_state_percent": {"U 5f": 94, "I 5p": 5, "Tl 6p": 1}, "other_spins_edge_below_the_valence_band_top_eV": 0.23, "other_spins_edge_above_the_conduction_band_bottom_eV": 1.15, "top_and_bottom_have_opposite_spins": false}, "structure": {"cell": {"a": 8.489, "c": 14.351}, "sites": [["K", "2b", 0, 0, 0], ["Tl", "2c", "1/3", "2/3", 0.25], ["U", "2d", "2/3", "1/3", 0.25], ["I", "12i", 0.0407, 0.3781, 0.6276]], "relaxed_in": "r²SCAN+U (U = 1 eV on uranium)", "starting_structure": "a calculated one from the Alexandria database"}, "ground_state": {"method": "r²SCAN+U", "program": "dft", "energy_above_hull_meV_per_atom": 30, "magnetic_order": "ferromagnetic", "kind_of_order_is_decided_in_this_method": false}, "notes_on_the_results": {"notes": ["Part of Tl 6p lies far down, among the s bands, which pull its lower mark down to −11.5 eV, and can pull its centre too, which comes out at −3.14 eV, so neither is given as a value.", "Part of U 6d lies far down, among the s bands, which pull its lower mark down to −11.6 eV, and can pull its centre too, which comes out at −3.03 eV, so neither is given as a value.", "The highest energy at which K 3p holds most of the states is −13.20 eV, and the next band begins 1.25 eV above that.", "The remaining notes are on the crystal's structure and ground state.", "The magnetic order is undecided, since the lowest states are too close to rank with confidence. The spins lie 8.5 Å or more apart and hardly couple, so they would be paramagnetic at all but the lowest temperatures.", "An order of the f orbitals strains the crystal by up to 0.3% and shifts atoms by up to 0.06 Å, which is averaged out in the structure that is given.", "The electrons with a U may settle in several states, and this is the lowest that a search found in this cell."]}, "run_times": {"this_property": ["r²SCAN+U single point with density of states (18 atoms, 48 k-points, 256-point k-mesh for the density of states, spin-polarised): 12 min on 16 vCPUs (Intel Xeon)."]}}